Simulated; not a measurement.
{"formula": "FrNiGaF6", "space_group": "Imma", "property": "band gap", "method": {"name": "HSE06, without phonons or spin–orbit coupling, but for the values that name the coupling", "program": "dft", "known_error": "In our tests on 44 magnetic insulators of 3d metals, HSE06 missed the measured gap, mostly an edge of absorption, by 0.7 eV on average, and was usually too wide."}, "notes": ["Excitations within a partly filled d shell can absorb light far below this gap.", "That is with the moments along c, and is only an estimate, since a magnet's band edges may be other states in the two methods.", "The remaining notes are on the crystal's structure and ground state.", "Nearly all the compounds of Fr from which the hull is built are copies of like elements' compounds, so a missing competing phase is likelier than usual.", "r²SCAN+U can choose the wrong magnetic order, or give one to a crystal that really has none."], "values": {"band_gap_eV": 5.81, "gap_type": "direct", "valence_top_at": "Γ", "conduction_bottom_at": "Γ", "least_direct_gap_eV": 5.81, "band_gap_with_spin_orbit_eV": 5.77, "sizes_of_the_largest_moments_within_atomic_spheres_μB": {"Ni": 1.76}}, "structure": {"cell": {"a": 7.288, "b": 7.301, "c": 10.297}, "sites": [["Fr", "4e", 0, 0.25, 0.6225], ["Ni", "4c", 0.25, 0.25, 0.25], ["Ga", "4a", 0, 0, 0], ["F", "4e", 0, 0.25, 0.3239], ["F", "4e", 0, 0.25, 0.9399], ["F", "16j", 0.1839, 0.05, 0.1221]], "relaxed_in": "r²SCAN+U (U = 2.4 eV on Ni)", "starting_structure": "a guess, made by putting other elements into another crystal's structure, with its cell estimated from like compounds, by learned potentials and a fit to DFT's volumes"}, "ground_state": {"method": "r²SCAN+U", "program": "dft", "energy_above_hull_meV_per_atom": 0, "band_gap_eV": 4.83, "band_gap_with_spin_orbit_eV": 4.79, "magnetic_order": "antiferromagnetic"}, "notes_on_the_results": {"notes": ["The gap with spin–orbit coupling is HSE06's, less the 0.04 eV that the coupling takes from the gap in r²SCAN+U on this structure."]}, "run_times": {"this_property": ["HSE06 single point with band energies (18 atoms, 3×3×3 k-mesh, bands at 5 k-points, spin-polarised): 37 s on 32 vCPUs (Intel Xeon)."]}}